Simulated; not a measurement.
{"property": "core-level binding energies and their shifts (XPS)", "surface": "Si(100)-(2×1), with one OH and one H on each dimer, and every OH on the same side of the row", "species": "TaF5 (tantalum pentafluoride), adsorbed whole. Its Ta is bonded to 1 O of the surface. It accepts 1 hydrogen bond.", "series": ["Core levels after adsorption of compounds of Ta on Si(100)-(2×1), with one OH and one H on each dimer, and every OH on the same side of the row, changing the ligands", "Core levels after adsorption of TaF5 on Si(100), changing how the surface is ended"], "slab": "The slab was cut from the bulk crystal, with 7 atomic layers and an H-capped back. The lowest 2 layers and their H are held. The best arrangements from annealing with the learned potential PET-MAD-S were at most 0.01 eV lower in DFT. Here its cell has 56 Si, 24 H, 4 O, Ta and 5 F in all, on 1.18 nm², which makes 0.85 of the added species per nm². The clean face is metastable, as a rearranged form of a slab of 84 atoms lies about 0.8 eV lower in r²SCAN+rVV10.", "definition": "A binding energy is the energy that takes one electron out of that atom's core shell, with the other electrons relaxed and the nuclei held, as in the main line of an X-ray photoelectron spectrum (XPS). It counts from the clean face's vacuum level, with the substrate's own lines held where they are on the clean face, as spectra are aligned in practice. A measured spectrum counts from the sample's Fermi level, and so lies several eV lower, so it's the distances between the lines here, the substrate's included, that compare with one. A shift is this line less the other, so that a positive one is a higher binding energy. Its initial-state part is the change in the depth of the shell's Kohn–Sham level without a hole, and its final-state part is the rest, which is negative where the hole is better screened. Satellites, multiplets and vibrations are left out.", "method": "Plane-wave PAW DFT in VASP 6.6.1, in r²SCAN, HSE06 and PBEsol, all on that one structure, with a cutoff of 450 eV, real-space projectors, Gaussian smearing of 0.05 eV, a shifted 2×2 mesh, and the Coulomb kernel cut off across the vacuum. The PAW files are Si_GW, H, O, Ta_pv and F. Each energy is the difference of two self-consistent total energies, with and without the hole (ΔSCF). The hole is spherical and has no spin, and the rest of the core is frozen. The runs have no spin. The electron leaves the slab. Our own classical correction turns the thin slab, with a hole in every cell, into a thick solid with one hole. It treats the hole as a charge in a layered dielectric (after Komsa and Pasquarello, Phys. Rev. Lett. 110, 095505, 2013), whose permittivity is the slab's own answer to a field in r²SCAN. With a hole the bands' fillings are held, with few or no empty bands, so VASP's warnings of too few bands and of their order are expected. The energy is minimised until a step gains under 3 meV, or for at most 16 steps (twice, if those still gain over 30), in PBEsol from the ground state's orbitals, and then in each other functional from the last one's. That aims at the state which grows out of the ground state, though where the hole pulls an empty level down, electrons can drift into it. HSE06 took one point of that mesh, plus r²SCAN's change from there to the whole mesh. Charges are Bader's, from critic2, and count the hole's own. They're only a rough guide to a shift, since a hole makes its atom's basin swell, and the border between two atoms of one element moves easily. So a species' gain of Bader electrons overstates what the hole draws from the slab, most of all where its atom is bonded to the surface. A bond here is a distance within about 0.4 Å of the sum of two covalent radii.", "scale": "The calculation gives only differences, so each functional is made to match one measured line of each element, which no shift depends on: Ta 4f7/2 at 21.6 eV from the Fermi level in tantalum (as given by the X-Ray Data Booklet), with HSE06 made to match r²SCAN on TaCl5 gas instead; F 1s at 694.31 eV in HF gas (as given by Beach, 1985); O 1s at 539.9 eV in H2O gas (as given by Ozaki et al., 2016); Si 2p3/2 at 107.1 eV in SiH4 gas (our estimate from the 107.3 eV that Ozaki et al., 2016 give for Si 2p, which we take for the doublet's centre). ", "known_errors": "Our lab check was on bare and ended faces of Si, Ge, diamond and SiC, small organic molecules on Si and Ge, and bare III–V faces. r²SCAN missed 31 measured shifts between two lines of one element in one sample by 0.12 eV on average, or 25% of their mean size (HSE06 by 0.12 eV and PBEsol by 0.14 eV), and by 0.6 at most, and had the right sign in 24 of the 25 of 0.2 eV or more. It missed 6 distances between lines of unlike elements by 0.17 eV on average, or 0.06% (HSE06 by 0.16 eV and PBEsol by 0.24 eV), and by 0.3 at most. In a change of those from one species or surface to another it missed by 0.23 eV, or 25% of the changes' mean size. That met our own marks. It had no case like this one, with such a species on this sort of substrate, so these values' errors may be larger. A transition metal's own line in a compound is less sure: r²SCAN missed 6 measured shifts of Ti, Cr, Fe and Co between gases by 0.45 eV on average, or 18% (HSE06 by 0.30 eV). The scale of Ta is set in a metallic crystal, and carries over to other materials less well. On such scales r²SCAN's binding energies of gases were off from measurements by -0.1 to +0.1 eV for Sn, -1.2 to -0.3 eV for Ti, -1.1 to -0.3 eV for Cr, +0.3 to +0.4 eV for Fe and +0.2 to +0.9 eV for Co (at most 0.3%), and no other element was tested. A distance between such a line and another element's has that error too, and shifts between like compounds should be surer. On the molecules by which we chose the PAW files, r²SCAN's shifts differed on average from those of all-electron PySCF, whose whole core relaxes, by 0.19 eV for Ta (6%; 3 molecules; 0.07 eV in the final-state part alone), 0.03 eV for F (3%; 8 molecules; 0.01 eV in the final-state part alone), 0.03 eV for O (2%; 8 molecules; 0.05 eV in the final-state part alone) and 0.18 eV for Si (7%; 6 molecules; 0.11 eV in the final-state part alone). In tests on a few insulators and semiconductors, a line moved by 0.03 eV on average and 0.16 at most with the holes twice as far apart, at the same coverage (21 holes, in PBEsol); by 0.03 eV on average and 0.10 at most with a thicker slab (9 holes, in PBEsol); by 0.01 eV on average and 0.08 at most with a finer k-mesh (15 holes, in PBEsol); by 0.03 eV on average and 0.13 at most with a cutoff of 600 eV and exact projectors (9 holes, in r²SCAN). No shift of a surface species from a free molecule was checked against measurements, and such a one also has the error of the face's vacuum level. The lines are for this coverage, and include the field of the species in the other cells. In three PBEsol tests outside metals, a quarter of the coverage moved a line by 0.14 to 0.37 eV, or 14 to 27% of the species' change to the vacuum level. A line also depends on its structure: bonds 0.02 Å shorter moved one molecule's Hf 4f by 0.22 eV.", "substrate": {"about": "Its own lines are of a hole on one atom near the clean slab's middle, which is only 6 Å under its outermost atoms, moved by their initial-state shifts to the mean of that element's atoms there.", "binding_energy_eV": {"Si 2p3/2": {"r²SCAN": 103.57, "HSE06": 103.68, "PBEsol": 103.71}}, "standard_deviation_of_those_atoms'_levels_in_r²SCAN_eV": {"Si": 0.15}, "electronic_permittivity_in_the_slab's_middle_in_r²SCAN": 11.2, "change_of_the_vacuum_level_from_the_clean_face's_in_r²SCAN_eV": 0.74}, "lines": [{"line": "Ta 4f7/2", "atom": "Ta1", "which_is": "Ta in TaF5, bonded to 5 F, and to O of the surface", "atoms_like_it_with_itself": 1, "bond_lengths_ang": {"F": [1.85, 1.87, 1.87, 1.9, 1.92], "surface O": [2.16]}, "height_over_the_clean_face's_outermost_heavy_atom_ang": 1.5, "doubt": "Its energy was slow to settle, probably as electrons drifted into a level that the hole pulls down. So every functional's value may include some or all of that transfer, and a measured line may be split, or lie higher. ", "binding_energy_eV": {"r²SCAN": 32.22, "HSE06": 32.52, "PBEsol": 31.55}, "shifts": [{"from": "free TaF5's Ta bonded to 5 F", "eV": {"r²SCAN": -3.76, "HSE06": -3.62, "PBEsol": -3.78}, "initial-state_part_in_r²SCAN_eV": -1.05, "final-state_part_in_r²SCAN_eV": -2.71}], "in_r²SCAN": {"bader_charge_without_and_with_the_hole_e": [3.14, 2.99], "species'_gain_of_bader_electrons_with_the_hole": 0.57, "correction_for_the_hole's_images_already_included_eV": 2.7}}, {"line": "F 1s", "atom": "F2", "which_is": "F in TaF5, bonded to Ta", "atoms_like_it_with_itself": 4, "bond_lengths_ang": {"Ta": [1.9]}, "height_over_the_clean_face's_outermost_heavy_atom_ang": 0.0, "binding_energy_eV": {"r²SCAN": 689.86, "HSE06": 689.86, "PBEsol": 689.78}, "shifts": [{"from": "free TaF5's F bonded to Ta (the mean of 5 such atoms, at 693.10 eV in r²SCAN, which lie from 692.56 to 693.46)", "eV": {"r²SCAN": -3.24, "HSE06": -3.26, "PBEsol": -3.3}, "initial-state_part_in_r²SCAN_eV": -1.43, "final-state_part_in_r²SCAN_eV": -1.81}], "in_r²SCAN": {"bader_charge_without_and_with_the_hole_e": [-0.69, 0.03], "species'_gain_of_bader_electrons_with_the_hole": 0.09, "range_of_the_like_atoms'_initial-state_shifts_from_this_one_eV": [-0.01, 0.13], "correction_for_the_hole's_images_already_included_eV": 2.88}}, {"line": "F 1s", "atom": "F3", "which_is": "F in TaF5, bonded to Ta", "atoms_like_it_with_itself": 1, "bond_lengths_ang": {"Ta": [1.85]}, "height_over_the_clean_face's_outermost_heavy_atom_ang": 2.8, "doubt": "Its energy was slow to settle, probably as electrons drifted into a level that the hole pulls down. So every functional's value may include some or all of that transfer, and a measured line may be split, or lie higher. ", "binding_energy_eV": {"r²SCAN": 690.83, "HSE06": 690.87, "PBEsol": 690.75}, "shifts": [{"from": "free TaF5's F bonded to Ta (the mean of 5 such atoms, at 693.10 eV in r²SCAN, which lie from 692.56 to 693.46)", "eV": {"r²SCAN": -2.27, "HSE06": -2.25, "PBEsol": -2.33}, "initial-state_part_in_r²SCAN_eV": -0.82, "final-state_part_in_r²SCAN_eV": -1.45}], "in_r²SCAN": {"bader_charge_without_and_with_the_hole_e": [-0.62, 0.07], "species'_gain_of_bader_electrons_with_the_hole": 0.2, "correction_for_the_hole's_images_already_included_eV": 3.23}}, {"line": "O 1s", "atom": "O4", "which_is": "surface O bonded to H and Si, and to Ta of the species", "atoms_like_it_with_itself": 1, "bond_lengths_ang": {"H": [0.99], "Si": [1.74], "species Ta": [2.16]}, "hydrogen_bonds": ["donated to O, 1.83 Å from the H"], "height_over_the_clean_face's_outermost_heavy_atom_ang": -0.1, "binding_energy_eV": {"r²SCAN": 537.57, "HSE06": 537.59, "PBEsol": 537.47}, "in_r²SCAN": {"bader_charge_without_and_with_the_hole_e": [-1.45, -0.93], "correction_for_the_hole's_images_already_included_eV": 2.7}}], "agreement_of_the_functionals": {"shifts_whose_sign_they_agree_on": 3, "shifts_whose_sign_they_disagree_on": 0, "their_mean_span": "0.10 eV, or 3% of the shifts' mean size"}, "clean_face's_top_atoms'_binding_energies_in_r²SCAN_eV": ["O bonded to H and Si, 0.0 Å deep: 536.60"], "structure": {"about": "In Å, with z along the outward normal. The atoms with lines are numbered, and the rest of the species and the slab's nearest atoms follow.", "cell_ang": [[10.872, 0.0, 0.0], [0.0, 10.872, 0.0], [0.0, 0.0, 24.0]], "atoms": ["Ta1 0.00 0.00 0.00", "F2 -1.18 -0.03 -1.49", "F3 -1.32 -0.08 1.29", "O4 1.51 0.05 -1.55", "F 0.14 1.87 -0.10", "F 1.48 -0.05 1.15", "F 0.16 -1.90 -0.24", "H 2.18 0.77 -1.41", "Si 1.68 -0.69 -3.11", "H -1.24 -2.90 -0.84", "H -1.78 2.70 -1.60", "O -1.84 -3.31 -1.50", "O 3.49 2.04 -1.57", "Si 2.55 1.05 -4.41", "Si -0.22 -1.64 -4.14", "H -4.52 -0.10 -1.62", "Si 3.33 -2.44 -3.03", "Si -1.17 -3.50 -3.00", "H 3.97 2.39 -0.82", "Si -3.05 1.22 -4.22", "Si -2.13 3.02 -3.01", "H 3.68 -2.75 -1.61"]}, "run_times": ["the ground state of a slab in VASP, in PBEsol and then r²SCAN, with its answer to a field (90 atoms): 667 s on 16 vCPUs (AMD EPYC).", "the ground state of a slab in VASP, in PBEsol and then r²SCAN and then HSE06 (90 atoms): 667 s on 16 vCPUs (AMD EPYC).", "a core hole of a slab in VASP, in PBEsol and then r²SCAN, 4 runs (90 atoms): 231 to 629 s each on 16 vCPUs (AMD EPYC, Intel Xeon).", "a core hole of a slab in VASP, in PBEsol and then r²SCAN and then HSE06, 4 runs (90 atoms): 441 to 607 s each on 16 vCPUs (AMD EPYC)."]}